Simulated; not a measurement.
{"material": "amorphous ZnSnO₃", "defect": "Cl in place of O", "method": "These results are calculated by density functional theory, in the hybrid HSE06 unless a key names another functional. The film is modelled by 6 periodic cells, with no surface, which were chosen from 8 for a low energy and a wide gap. First the learned potential PET-MAD-S 1.6 quenched them from the melt at about 60 K/ps, with springs to keep hot anions from pairing. r²SCAN then aged each by keeping whichever of over 100 local disturbances lowered it, and r²SCAN+rVV10 relaxed it to zero stress. Plain r²SCAN then relaxed its atoms once more. Each site is a random O atom of a cell. The film only relaxes about the defect, and isn't melted or annealed with it, so an impurity that was there during growth may be bonded otherwise. Our plane-wave PAW DFT code relaxed each charge at fixed volume and spin, first in r²SCAN (500 eV) from distorted starts and from the neighbouring charges' structures, and then in HSE06 (450 eV) from the best of those, at the k-point (¼, ¼, ¼), with Γ too for the band edges. Spin–orbit coupling and zero-point motion are left out. Charged cells have Kumagai and Oba's correction, and vertical levels that of Gake et al., both in our own code, with the film's dielectric constants from perturbation theory in r²SCAN, at Γ in one to three of its cells.", "known_error": "In our tests, mostly on vacancies, H and main-group guests in oxides and nitrides, a site's thermodynamic level in HSE06 moved by 0.05 eV in VASP at the same structures (root mean square), by 0.2 in a cell four times as large, and by 0.2 with 60% more starts, which moved a mean of six sites by 0.1. Most hardly moved, and a few by 1 eV or more. Those starts moved HSE06's vertical levels by 0.4 eV, and formation energies in both HSE06 and r²SCAN by 0.2, apart from two sites in Si₃N₄. Where we compared them, HSE06's gaps of such cells lay from about 1.5 eV under measured ones (SiO₂ and AlN) to about 1 over (Nb₂O₅), so whether a level near an edge is in a real film's gap isn't settled.", "check_against_measurements": "In HSE06, eleven vertical levels in amorphous oxides were 0.9 eV from measured absorption, photoemission and detrapping energies (root mean square), which misses our bar of 0.6, though an absorption also has the attraction that these leave out. The error in a change was 1.2 eV, against 2.1 for predicting none. HSE06's thermodynamic levels in two silicate glasses failed against redox potentials in melts: under 80% of pairs were in order, and changes were worse than predicting none. A melt compensates each charge and these cells don't, and the errors follow the defect's charge, by about 1 eV for each unit.", "definitions": "A level is the Fermi level at which two relaxed charges are equal in energy, whatever barrier lies between them. A vertical level keeps the atoms of its first charge, and has no attraction between electron and hole. Each method's edges are its own highest filled and lowest empty levels of the same cell with nothing added. They can be tail states, and they and the film's own traps can lie on the miscoordinated atoms that a fast quench leaves. U is the level at which a charge gains an electron less that at which it loses one. It is given only at sites where every carrier is on or beside the defect, so its mean needn't be the difference of the mean levels. A carrier counts as spread if under about half of it lies in a sphere of 15 atoms' volume. So small a cell can't hold a shallow, hydrogen-like state. A state with no unpaired electron is spin-restricted. Each method has its own state of each charge, which is the lowest that it found, except that one with a spread carrier has to be 0.7 eV lower to count, and one with a carrier trapped elsewhere 0.5 eV. Charges that weren't tried can be lower, as the film itself can trap further carriers. A bond is any contact within 0.45 Å of the covalent radii's sum that no third atom bridges at over 80°. Formation energies have the Fermi level at the method's own valence edge, and exchange atoms with Cl₂ molecules and O₂ molecules. They leave out what the glass itself gained, where undoing the defect shows a gain. An atom's spin or share is that in its Voronoi cell.", "charges_tried": ["+1", "0", "−1"], "site": "3 of 6", "place_angstrom": [9.66, 2.1, 3.39], "bonds_of_the_O_that_was_there_in_r2scan": "Sn at 2.00, Zn at 2.01, Sn at 2.07 Å", "the_host_cells_atoms_by_number_of_bonds_in_r2scan": {"O": {"2": 1, "3": 41, "4": 21}, "Sn": {"5": 8, "6": 13}, "Zn": {"3": 1, "4": 14, "5": 4, "6": 2}}, "structure_before_relaxing_made_from_the_r2scan_host": {"lattice_angstrom": [[10.747, 0.144, -0.182], [0.147, 10.526, 0.049], [-0.184, 0.046, 11.18]], "positions_angstrom": {"O1": [6.82, 2.32, 3.03], "O2": [4.35, 3.52, 1.99], "O3": [1.56, 0.94, 6.04], "O4": [7.08, 4.97, 2.16], "O5": [7.14, 5.18, 10.19], "O6": [6.42, 7.55, 11.11], "O7": [0.71, 6.9, 3.34], "O8": [3.23, 8.12, 7.2], "O9": [0.74, 7.63, 8.94], "O10": [10.51, 2.65, 7.23], "O11": [6.97, 9.9, 4.93], "O12": [10.38, 9.88, 4.13], "O13": [8.14, 3.71, 7.45], "O14": [9.22, 7.09, 1.08], "O15": [3.57, 2.72, 4.44], "O16": [8.65, 7.45, 4.79], "O17": [3.98, 8.42, 2.37], "O18": [5.56, 3.56, 8.51], "O19": [9.0, 10.28, 1.5], "O20": [3.34, 8.8, 10.35], "O21": [5.9, 2.5, 5.88], "O22": [1.92, 6.29, 5.55], "O23": [2.6, 9.15, 4.46], "O24": [1.3, 2.21, 9.91], "O25": [6.49, 4.95, 4.73], "O26": [5.84, 9.94, 0.78], "O27": [3.05, 2.8, 7.58], "O28": [10.32, 4.84, 9.75], "O29": [8.89, 2.28, 9.84], "O30": [3.14, 5.52, 3.11], "O31": [10.57, 8.87, 6.55], "O32": [1.15, 9.35, 1.92], "O33": [1.94, 5.27, 8.32], "O34": [4.54, 6.24, 0.67], "O35": [6.33, 1.92, 11.17], "O36": [4.6, 0.31, 3.54], "O37": [4.3, 4.94, 6.59], "O38": [1.01, 3.81, 4.9], "O39": [1.94, 10.29, 8.63], "O40": [1.55, 3.63, 1.38], "O41": [9.92, 10.72, 8.69], "O42": [3.38, 4.0, 10.57], "O43": [7.91, 9.71, 10.26], "O44": [10.13, 5.88, 6.5], "O45": [10.47, 9.08, 10.67], "O46": [4.6, 10.59, 6.8], "O47": [6.67, 6.29, 7.18], "O48": [10.79, 1.36, 0.62], "O49": [6.79, 7.93, 2.67], "O50": [8.1, 8.82, 7.16], "O51": [8.65, 0.95, 5.89], "O52": [4.24, 0.82, 9.42], "O53": [1.63, 6.42, 0.53], "O54": [9.17, 5.02, 3.72], "O55": [5.76, 8.98, 8.79], "O56": [9.34, 3.94, 0.85], "O57": [4.66, 6.38, 8.94], "O58": [1.47, 1.1, 3.34], "O59": [4.83, 7.46, 4.8], "O60": [6.83, 0.99, 8.24], "O61": [3.39, 1.13, 1.27], "O62": [8.62, 7.1, 9.06], "Sn63": [8.69, 1.75, 7.75], "Sn64": [4.8, 8.21, 0.55], "Sn65": [8.45, 3.46, 2.54], "Sn66": [10.47, 0.45, 2.45], "Sn67": [0.3, 7.62, 1.49], "Sn68": [7.52, 6.29, 3.62], "Sn69": [10.86, 5.73, 4.62], "Sn70": [1.47, 1.63, 7.98], "Sn71": [6.08, 0.25, 10.08], "Sn72": [10.66, 3.22, 10.93], "Sn73": [2.84, 7.24, 4.0], "Sn74": [9.73, 8.71, 8.5], "Sn75": [3.09, 5.03, 1.15], "Sn76": [2.69, 2.49, 2.64], "Sn77": [3.8, 9.54, 8.42], "Sn78": [9.28, 0.36, 10.7], "Sn79": [6.56, 6.97, 9.16], "Sn80": [8.96, 9.43, 5.39], "Sn81": [5.5, 9.03, 3.79], "Sn82": [6.33, 4.29, 6.68], "Sn83": [3.76, 4.58, 8.67], "Zn84": [6.49, 9.94, 7.06], "Zn85": [1.63, 7.0, 7.34], "Zn86": [8.45, 6.78, 6.69], "Zn87": [1.22, 9.57, 5.7], "Zn88": [3.29, 12.52, 10.73], "Zn89": [3.48, 0.83, 5.2], "Zn90": [1.49, 9.11, 10.17], "Zn91": [2.88, 10.1, 2.59], "Zn92": [0.2, 2.08, 5.11], "Zn93": [7.9, 8.67, 1.0], "Zn94": [4.91, 1.86, 7.58], "Zn95": [9.08, 5.74, -0.34], "Zn96": [4.62, 6.89, 6.7], "Zn97": [2.78, 4.05, 5.71], "Zn98": [1.08, 5.97, 9.87], "Zn99": [5.31, 3.67, 3.74], "Zn100": [6.99, 3.27, 9.94], "Zn101": [7.03, 1.41, 4.76], "Zn102": [5.46, 1.4, 1.66], "Zn103": [10.04, 4.49, 7.8], "Zn104": [6.26, 5.5, 0.57], "Cl105": [9.66, 2.1, 3.39]}}, "gap_in_hse06_ev": 2.51, "gap_in_r2scan_ev": 1.28, "levels": [{"charges": "+1/0", "above_valence_edge_in_hse06_ev": 3.03, "below_conduction_edge_in_hse06_ev": -0.53, "above_valence_edge_in_r2scan_ev": 2.01, "notes_on_hse06": ["Here it lies above the conduction edge, so charge 0 is at best metastable.", "Here a carrier lies mainly on the film's atoms beyond the defect's first neighbours at charge 0, in a trap that the film has anyway or that the defect made."]}, {"charges": "0/−1", "above_valence_edge_in_hse06_ev": 2.37, "below_conduction_edge_in_hse06_ev": 0.14, "above_valence_edge_in_r2scan_ev": 1.45, "notes_on_hse06": ["Here neither charge is the lowest anywhere in the gap.", "Here a carrier lies mainly on the film's atoms beyond the defect's first neighbours at charge 0 and −1, in a trap that the film has anyway or that the defect made."]}, {"charges": "+1/−1", "above_valence_edge_in_hse06_ev": 2.7, "below_conduction_edge_in_hse06_ev": -0.2, "above_valence_edge_in_r2scan_ev": 1.73, "notes_on_hse06": ["Here it lies above the conduction edge, so charge −1 is at best metastable.", "Here a carrier lies mainly on the film's atoms beyond the defect's first neighbours at charge −1, in a trap that the film has anyway or that the defect made."]}], "states_in_hse06": [{"charge": "+1", "unpaired_electrons": 0, "lowest_of_the_charges_tried_at_fermi_levels": "throughout the gap", "formation_energy_in_hse06_ev": -0.21, "formation_energy_in_r2scan_ev": 0.62, "correction_included_in_hse06_ev": 0.21, "bonds_of_the_added_Cl": "Zn at 2.50, Sn at 2.55, Sn at 2.62 Å", "unpaired_electrons_tried_in_either_method": [0], "starts": {"HSE06": 2, "r²SCAN": 7}, "largest_force_ev_per_angstrom": 0.012, "relaxed_positions_of_atoms_that_moved_over_0.15_angstrom": {"O1": [6.44, 2.13, 2.91], "O2": [4.17, 3.53, 1.95], "O3": [1.7, 0.88, 6.14], "O4": [6.89, 4.82, 2.05], "O11": [6.99, 9.88, 4.78], "O12": [10.36, 10.01, 4.22], "O13": [8.1, 3.64, 7.58], "O29": [9.04, 2.21, 9.8], "O35": [6.64, 2.19, 11.2], "O36": [4.51, 0.12, 3.69], "O38": [1.1, 3.83, 4.75], "O43": [7.87, 9.8, 10.38], "O46": [4.7, 10.63, 6.92], "O49": [6.77, 7.76, 2.63], "O51": [8.46, 0.81, 6.02], "O52": [4.31, 0.92, 9.58], "O54": [9.32, 5.14, 3.51], "O56": [9.21, 3.88, 0.75], "O58": [1.27, 1.23, 3.45], "O60": [6.87, 1.07, 8.4], "O61": [3.19, 1.14, 1.44], "Sn65": [7.69, 3.03, 1.64], "Sn68": [7.66, 6.13, 3.47], "Sn71": [6.13, 0.41, 10.22], "Sn76": [2.51, 2.6, 2.73], "Sn81": [5.55, 8.87, 3.81], "Zn84": [6.58, 10.02, 7.21], "Zn86": [8.41, 6.73, 6.54], "Zn89": [3.59, 0.87, 5.31], "Zn91": [2.85, 10.06, 2.73], "Zn92": [0.48, 2.09, 5.22], "Zn99": [5.22, 3.81, 3.62], "Zn100": [7.19, 3.4, 9.61], "Zn102": [5.1, 1.05, 1.99], "Zn104": [6.17, 5.59, 0.48], "Cl105": [9.21, 2.3, 3.55]}}, {"charge": "0", "unpaired_electrons": 1, "carriers": "some trapped elsewhere in the film", "formation_energy_in_hse06_ev": 2.83, "formation_energy_in_r2scan_ev": 2.63, "bonds_of_the_added_Cl": "Zn at 2.34, Sn at 2.66, Zn at 2.66, Sn at 2.75 Å", "atoms_with_most_spin": [{"atom": "Sn65", "spin": 0.33, "from_the_added_atom_angstrom": 2.8, "bonds": "O at 2.05, O at 2.06, O at 2.09, O at 2.11, Cl at 2.75 Å"}, {"atom": "O56", "spin": 0.12, "from_the_added_atom_angstrom": 3.6, "bonds": "Sn at 1.99, Sn at 2.05, Zn at 2.07 Å"}], "other_minima": [{"uncorrected_energy_over_this_in_hse06_ev": 0.12, "unpaired_electrons": 1}], "unpaired_electrons_tried_in_either_method": [1], "starts": {"HSE06": 5, "r²SCAN": 21}, "largest_force_ev_per_angstrom": 0.044, "relaxed_positions_of_atoms_that_moved_over_0.15_angstrom": {"O1": [6.42, 2.11, 2.96], "O2": [4.17, 3.55, 1.95], "O3": [1.72, 0.88, 6.15], "O4": [6.91, 4.74, 2.05], "O11": [7.03, 9.84, 4.68], "O13": [8.1, 3.62, 7.58], "O29": [9.02, 2.19, 9.83], "O35": [6.48, 2.22, 11.16], "O36": [4.51, 0.08, 3.69], "O38": [1.15, 3.83, 4.73], "O43": [7.85, 9.8, 10.43], "O44": [10.07, 5.76, 6.41], "O46": [4.73, 10.61, 6.91], "O49": [6.76, 7.69, 2.61], "O50": [8.05, 8.67, 7.12], "O51": [8.32, 0.68, 6.15], "O52": [4.28, 0.87, 9.57], "O54": [9.36, 5.09, 3.49], "O56": [9.28, 4.0, 0.72], "O58": [1.29, 1.22, 3.45], "O60": [6.85, 1.08, 8.45], "O61": [3.22, 1.13, 1.44], "Sn65": [7.79, 2.92, 1.6], "Sn68": [7.69, 6.07, 3.42], "Sn71": [6.1, 0.42, 10.25], "Sn76": [2.54, 2.6, 2.73], "Sn81": [5.56, 8.82, 3.79], "Zn84": [6.64, 10.04, 7.23], "Zn86": [8.4, 6.68, 6.5], "Zn89": [3.61, 0.84, 5.31], "Zn91": [2.85, 10.06, 2.73], "Zn92": [0.5, 2.1, 5.22], "Zn97": [2.87, 4.12, 5.62], "Zn99": [5.31, 3.76, 3.55], "Zn100": [7.14, 3.39, 9.62], "Zn102": [5.13, 1.04, 2.01], "Cl105": [9.24, 2.25, 3.84]}}, {"charge": "−1", "unpaired_electrons": 0, "carriers": "some trapped elsewhere in the film", "formation_energy_in_hse06_ev": 5.2, "formation_energy_in_r2scan_ev": 4.07, "correction_included_in_hse06_ev": 0.06, "bonds_of_the_added_Cl": "Zn at 2.33, Zn at 2.46 Å", "shortest_new_or_shortened_unbridged_contacts_between_the_films_cations": ["Sn65–Sn66 at 3.05 Å"], "trapped_pairs": [{"what": "a pair of electrons", "mainly_on": [{"atom": "Sn65", "share": 0.24, "from_the_added_atom_angstrom": 3.1, "bonds": "O at 2.05, O at 2.09, O at 2.13, O at 2.21, Sn at 3.05 Å"}, {"atom": "Sn66", "share": 0.12, "from_the_added_atom_angstrom": 3.5, "bonds": "O at 2.01, O at 2.04, O at 2.06, O at 2.06, O at 2.10, Sn at 3.05 Å"}]}], "other_minima": [{"uncorrected_energy_over_this_in_hse06_ev": 0.47, "unpaired_electrons": 0}, {"uncorrected_energy_over_this_in_hse06_ev": 0.65, "unpaired_electrons": 0}], "unpaired_electrons_tried_in_either_method": [0, 2], "starts": {"HSE06": 3, "r²SCAN": 32}, "largest_force_ev_per_angstrom": 0.04, "relaxed_positions_of_atoms_that_moved_over_0.15_angstrom": {"O1": [6.41, 2.13, 2.88], "O2": [4.13, 3.81, 2.09], "O4": [7.06, 4.53, 1.88], "O7": [0.71, 7.24, 3.5], "O8": [3.41, 8.19, 7.3], "O11": [7.11, 9.89, 4.21], "O12": [10.22, 10.62, 4.32], "O14": [9.13, 6.85, 1.21], "O15": [3.39, 2.47, 4.41], "O16": [8.65, 7.43, 4.33], "O18": [5.61, 3.58, 8.32], "O19": [9.34, 9.35, 2.07], "O22": [1.79, 6.58, 5.72], "O23": [2.53, 9.38, 4.55], "O24": [1.46, 2.32, 9.88], "O25": [6.72, 5.1, 4.59], "O29": [9.18, 2.1, 9.6], "O30": [2.89, 5.68, 3.36], "O31": [10.48, 8.75, 6.14], "O32": [1.14, 9.59, 2.11], "O33": [2.07, 5.32, 8.62], "O35": [6.62, 2.2, 11.18], "O36": [4.51, 0.01, 3.57], "O38": [1.05, 4.03, 5.28], "O40": [1.6, 3.73, 1.19], "O41": [9.75, 10.31, 8.41], "O42": [3.96, 3.86, 10.55], "O43": [7.98, 10.06, 10.86], "O44": [9.83, 6.02, 6.51], "O45": [10.61, 9.01, 10.82], "O46": [4.75, 10.6, 6.87], "O48": [10.8, 1.24, 0.41], "O49": [6.64, 7.56, 2.45], "O50": [7.95, 8.52, 6.73], "O51": [8.02, 0.5, 6.15], "O52": [4.34, 0.86, 9.54], "O53": [1.44, 6.59, 0.67], "O54": [9.67, 5.15, 3.38], "O55": [5.93, 9.09, 8.87], "O56": [9.35, 3.81, 0.67], "O58": [0.89, 1.74, 3.23], "O59": [4.7, 7.54, 4.87], "O60": [6.91, 1.1, 8.49], "O61": [3.29, 1.2, 1.39], "O62": [8.57, 7.24, 9.18], "Sn63": [8.72, 1.65, 7.6], "Sn65": [8.06, 2.57, 1.67], "Sn66": [10.25, 0.56, 2.33], "Sn67": [0.09, 7.89, 1.71], "Sn68": [8.0, 6.05, 2.91], "Sn69": [10.87, 5.9, 4.72], "Sn71": [6.16, 0.39, 10.25], "Sn73": [2.72, 7.44, 4.19], "Sn74": [9.65, 8.29, 7.9], "Sn75": [2.86, 5.34, 1.44], "Sn76": [2.57, 2.6, 2.63], "Sn77": [3.95, 9.61, 8.52], "Sn78": [9.56, 0.2, 10.31], "Sn80": [8.86, 9.34, 5.0], "Sn81": [5.58, 8.76, 3.63], "Sn82": [6.32, 4.26, 6.47], "Zn84": [6.7, 10.0, 7.22], "Zn85": [1.98, 6.96, 7.56], "Zn86": [8.02, 6.6, 5.95], "Zn87": [1.03, 9.8, 5.62], "Zn89": [3.49, 0.61, 5.22], "Zn90": [1.51, 8.96, 10.06], "Zn92": [0.36, 2.26, 5.08], "Zn95": [8.99, 5.56, -0.26], "Zn97": [2.92, 3.92, 5.66], "Zn98": [0.92, 6.04, 10.0], "Zn99": [5.65, 3.94, 3.35], "Zn100": [7.18, 3.3, 9.52], "Zn101": [6.87, 1.35, 4.65], "Zn102": [5.19, 0.98, 1.98], "Zn103": [9.89, 4.49, 7.69], "Zn104": [5.72, 4.66, 0.3], "Cl105": [8.83, 2.85, 4.63]}}]}